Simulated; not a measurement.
{"formula": "Cs2ZnGe3Te8", "space_group": "P2_12_12_1", "property": "relaxed structure and ground state", "method": {"name": "rVV10", "program": "VASP 6.6.1", "in_general": "The crystal is relaxed with density functional theory in VASP, a plane-wave PAW code, using rVV10, a nonlocal van der Waals functional, with spin. DFT starts from a learned potential's guess (PET-MAD or PET-OMat) where that lies near the starting structure, and from the starting structure too where the guess goes far. A few collinear magnetic orders are tried wherever a moment survives, and the relaxation keeps the starting symmetry unless such an order lowers it. All this is at 0 K, for perfectly ordered crystals, without zero-point energy, spin–orbit coupling or a Hubbard U. VASP gives the energies, forces and stresses, and our own optimiser moves the atoms and the cell, with the stress corrected for the finite cutoff.", "caveats": ["Spin–orbit coupling, which is left out, may narrow or close this gap. In our tests on 257 tellurides, pooled over methods from PBE and r²SCAN to hybrids and G₀W₀, it took 0.2 eV off the gap in the median, and up to 0.6."]}, "values": {"volume_Å3_per_atom": 37.06, "density_g_per_cm3": 5.02, "formation_energy_eV_per_atom": -0.397, "band_gap_eV": 0.28, "least_direct_gap_eV": 0.31, "magnetic_order": "none"}, "structure": {"cell": {"a": 8.255, "b": 13.166, "c": 19.094}, "sites": [["Cs", "4a", 0.2513, 0.1103, 0.4514], ["Cs", "4a", 0.2269, 0.8204, 0.3484], ["Zn", "4a", 0.0149, 0.0013, 0.1571], ["Ge", "4a", 0.0018, 0.51, 0.8495], ["Ge", "4a", 0.2246, 0.5745, 0.5194], ["Ge", "4a", 0.2489, 0.5621, 0.1739], ["Te", "4a", 0.0076, 0.8758, 0.5427], ["Te", "4a", 0.0123, 0.8742, 0.7569], ["Te", "4a", 0.0306, 0.1179, 0.2737], ["Te", "4a", 0.0425, 0.1286, 0.0463], ["Te", "4a", 0.2334, 0.372, 0.5404], ["Te", "4a", 0.2389, 0.3728, 0.3418], ["Te", "4a", 0.2437, 0.138, 0.6525], ["Te", "4a", 0.2696, 0.3603, 0.1537]], "relaxed_in": "rVV10", "starting_structure": "a measured one from the Crystallography Open Database", "before_relaxation": {"space_group": "P2_12_12_1", "cell": {"a": 8.134, "b": 13.114, "c": 18.826}, "sites": [["Cs", "4a", 0.2474, 0.1158, 0.4498], ["Cs", "4a", 0.2467, 0.8198, 0.3487], ["Zn", "4a", 0.0118, 0.0002, 0.1543], ["Ge", "4a", 0.004, 0.5141, 0.847], ["Ge", "4a", 0.2366, 0.57, 0.517], ["Ge", "4a", 0.2428, 0.5558, 0.1761], ["Te", "4a", 0.0087, 0.8841, 0.5472], ["Te", "4a", 0.0134, 0.8905, 0.7621], ["Te", "4a", 0.0201, 0.1203, 0.268], ["Te", "4a", 0.0296, 0.1245, 0.0426], ["Te", "4a", 0.2394, 0.3754, 0.5457], ["Te", "4a", 0.2402, 0.3736, 0.3427], ["Te", "4a", 0.2434, 0.1342, 0.6518], ["Te", "4a", 0.2457, 0.3614, 0.1473]]}}, "measured": ["Measured at an unlisted temperature: a = 8.134 Å, b = 13.114 Å and c = 18.826 Å (Morris et al., Chemistry of Materials, 2013; COD 4001808). The relaxed volume is 3.3% larger. In the measured cell, the relaxed fractional coordinates put every atom within 0.24 Å of its measured place."], "notes_on_the_results": {"notes": ["Relaxed Cs₂ZnGe₃Te₈: space group P2_12_12_1, 56 atoms in the primitive cell, 37.06 Å³ per atom, 5.02 g/cm³", "Neighbours: Cs1 has 9 Te at 3.85 to 4.28 Å and 1 Cs at 4.30 Å. Cs2 has 10 Te at 3.79 to 4.47 Å and 1 Cs at 4.30 Å [1 more Te at 4.88 Å]. Zn has 4 Te (1 at 2.69 and 3 at 2.71 Å) [ZnTe₄ tetrahedron, angles 98 to 117°]. Ge1, Ge2 and Ge3 have 4 Te at 2.62 to 2.71 Å [GeTe₄ tetrahedron, angles 98 to 117°]. Te1 and Te5 have 2 Ge at 2.70 to 2.71 Å (80 to 99° apart) and 3 Cs at 3.85 to 4.28 Å. Te2 and Te8 have 2 Ge at 2.68 to 2.71 Å (80 to 97° apart) and 2 Cs at 4.02 to 4.20 Å. Te3 and Te4 have 1 Ge at 2.62 to 2.63 Å, 1 Zn at 2.71 Å (Ge–Te–Zn 96 to 98°) and 3 Cs at 3.85 to 4.47 Å. Te6 has 1 Ge at 2.64 Å, 1 Zn at 2.69 Å (Ge–Te–Zn 105°) and 1 Cs at 4.04 Å. Te7 has 1 Ge at 2.64 Å, 1 Zn at 2.71 Å (Ge–Te–Zn 98°) and 2 Cs at 3.79 and 3.86 Å. The shortest Ge–Ge distance is 3.46 Å and Zn–Ge 3.97 Å.", "Formation energy: −0.397 eV per atom, from bcc Cs (space group Im-3m), hcp Zn (space group P6_3/mmc), Ge (space group Fd-3m) and trigonal Te (space group P3_121).", "Magnetism: no moments survive from a start with parallel spins.", "Band gap (rVV10): 0.28 eV, indirect, from Γ to a point near k = (0, 0.31, 0). At their nearest, the two edges' k-points lie 0.15 Å⁻¹ apart. The least direct gap is 0.31 eV, at Γ. Spin–orbit coupling, which is left out, may narrow or close this gap. In our tests on 257 tellurides, pooled over methods from PBE and r²SCAN to hybrids and G₀W₀, it took 0.2 eV off the gap in the median, and up to 0.6. Here k is in the reciprocal axes of the conventional cell."]}, "run_times": {"this_calculation": ["The learned potential PET-MAD, first guess at the structure, which DFT may not use (56 atoms): 23 s on 4 vCPUs (AMD EPYC).", "VASP, rVV10 single point, 2 runs (56 atoms): 16 min (4 k-points, spin-polarised, light settings) and 19 min (16 k-points) on 32 vCPUs.", "The learned potential PET-OMat, finite-difference Hessian to precondition DFT's relaxation, 2 runs (56 atoms): 25 s each on 4 vCPUs (AMD EPYC).", "VASP, rVV10 relaxation, 2 runs (56 atoms): 55 min (12 k-points, 4 steps) and 83 min (6 k-points, 9 steps) on 32 vCPUs (AMD EPYC).", "VASP, rVV10 single point with band energies (56 atoms, 12 k-points, bands at 50 k-points): 2.9 h on 32 vCPUs (Intel Xeon).", "Together these used 184 vCPU-hours."]}}